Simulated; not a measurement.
{"formula": "BaGd2PtO5", "space_group": "P4/mbm", "property": "lattice thermal conductivity", "of": {"temperature_K": 300}, "method": {"name": "the phonons' Boltzmann equation with three-phonon, four-phonon and isotope scattering but none by spins, and wave-like tunnelling between branches, on forces from r²SCAN", "program": "The DFT code, phono3py 4.13 and FourPhonon 1.3, with our own scripts for the force constants", "known_error": "In our test of r²SCAN near 300 K on 44 crystals that are bonded in three dimensions, it lay typically 13% above single crystals' measured values and 50% above polycrystals', and one in ten was off by a factor of 2. None of those was a metal or a magnet, or held hydrogen."}, "notes": ["The conductivity is a mean over directions, for the perfect lattice as it is at 0 K, whether or not that survives to this temperature.", "The force constants were fitted to the forces in 66 randomly displaced supercells, with Born charges found by perturbation theory with PBEsol, on the crystal as relaxed in that.", "The forces are those of the antiferromagnetic state that was calculated, at 0 K. Heat that the spins carry is left out, and so is their scattering of phonons. That scattering would lower the lattice's part, above all where the spins are disordered. In our test at 300 K, MnF₂, MnO and MnTe, and NiO and Fe₂O₃ with a U, came out at 0.7 to 1.4 times their measured conductivities, but Cr₂O₃ at 3.4 times.", "The strongest bonds set the cubic forces' share, which says little of a loosely held atom.", "The carriers' medians are weighted by the heat that each mode carries, and that of the free path needn't be the product of the other two. These medians follow whichever modes still carry the heat, so more scattering can raise them.", "Branches are counted from the lowest at each wavevector.", "The phonons' mesh has 441 wavevectors, and a listed mode's share of the heat is that of all its equivalent wavevectors together. The modes nearest Γ also stand for the longer waves that the mesh misses, so their shares, and those of the lowest frequencies, depend on the mesh.", "Tunnelling between branches is in the conductivity, and is left out of the shares of the heat and of the medians.", "The heat capacity and the diffusivity too are the vibrations' alone.", "Wavevectors q are in the reciprocal axes of the conventional cell.", "The values leave out spin–orbit coupling.", "The remaining notes are on the crystal's structure and ground state.", "The gap in r²SCAN is typically 20 to 30% too narrow, by our tests.", "With spin–orbit coupling a gap in r²SCAN is usually too narrow, so it needn't be nearer the real one than the gap without.", "r²SCAN can choose the wrong magnetic order, or give one to a crystal that really has none."], "structure": {"cell": {"a": 6.627, "c": 5.905}, "sites": [["Ba", "2a", 0, 0, 0], ["Gd", "4h", 0.1743, 0.6743, 0.5], ["Pt", "2d", 0, 0.5, 0], ["O", "2b", 0, 0, 0.5], ["O", "8k", 0.3598, 0.8598, 0.2574]], "relaxed_in": "r²SCAN", "starting_structure": "a measured one from the Crystallography Open Database"}, "values": {"conductivity_W_per_m_K": 3.0, "conductivity_by_axis_W_per_m_K": {"a": 2.7, "b": 2.7, "c": 3.7}, "isotopically_pure_conductivity_W_per_m_K": 3.0, "conductivity_in_100_nm_grains_W_per_m_K": 2.5, "conductivity_by_axis_within_one_100_nm_grain_W_per_m_K": {"a": 2.3, "b": 2.3, "c": 3.0}, "frequency_below_which_heat_is_carried_in_100_nm_grains_cm-1": {"50%": 80, "90%": 348}, "percent_of_heat_by_the_lowest_three_branches_in_100_nm_grains": 47, "lattice_thermal_diffusivity_mm2_per_s": 1.2, "isochoric_heat_capacity_MJ_per_m3_K": 2.43, "heat_carriers": {"median_free_path_nm": 8.1, "median_speed_km_per_s": 2.3, "median_lifetime_ps": 4.6, "percent_of_heat_capacity_that_carries_half_the_heat": 1.9}, "frequency_below_which_heat_is_carried_cm-1": {"50%": 62, "90%": 305}, "percent_of_heat_by_frequency_cm-1": {"0 to 100": 65, "100 to 200": 19, "200 to 300": 7, "300 to 400": 5, "400 to 500": 1, "500 to 600": 1, "over 600": 4}, "percent_of_heat_by_branch": {"1": 15, "2": 21, "3": 20, "4": 2, "5": 2, "6": 1, "7 to 54": 39}, "modes_that_carry_the_most_heat": [{"branch": 3, "at": "q = (0, 0, 1/9)", "equivalent_wavevectors": 2, "frequency_cm-1": 33, "speed_km_per_s": 5.2, "lifetime_ps": 39, "percent_of_heat": 4.8}, {"branch": 3, "at": "q = (1/7, 0, 1/9)", "equivalent_wavevectors": 8, "frequency_cm-1": 45, "speed_km_per_s": 4.5, "lifetime_ps": 10, "percent_of_heat": 3.8}, {"branch": 3, "at": "q = (1/7, 0, 0)", "equivalent_wavevectors": 4, "frequency_cm-1": 34, "speed_km_per_s": 4.6, "lifetime_ps": 15, "percent_of_heat": 3.5}, {"branch": 2, "at": "q = (1/7, 0, 1/9)", "equivalent_wavevectors": 8, "frequency_cm-1": 27, "speed_km_per_s": 2.8, "lifetime_ps": 24, "percent_of_heat": 3.2}, {"branch": 2, "at": "q = (1/7, 0, 0)", "equivalent_wavevectors": 4, "frequency_cm-1": 20, "speed_km_per_s": 2.8, "lifetime_ps": 35, "percent_of_heat": 3.0}, {"branch": 2, "at": "q = (1/7, 1/7, 1/9)", "equivalent_wavevectors": 8, "frequency_cm-1": 34, "speed_km_per_s": 2.7, "lifetime_ps": 18, "percent_of_heat": 2.1}, {"branch": 3, "at": "q = (1/7, 1/7, 1/9)", "equivalent_wavevectors": 8, "frequency_cm-1": 56, "speed_km_per_s": 4.2, "lifetime_ps": 7.4, "percent_of_heat": 2.1}, {"branch": 1, "at": "q = (1/7, 0, 1/9)", "equivalent_wavevectors": 8, "frequency_cm-1": 25, "speed_km_per_s": 2.5, "lifetime_ps": 17, "percent_of_heat": 2.0}], "heat_capacity_weighted_anharmonic_linewidth_percent_of_frequency": 3.2, "cubic_forces_at_classical_thermal_displacements_percent_of_harmonic": 16, "four_phonon_percent_of_heat_carrying_phonons_scattering": 9, "tunnelling_percent_of_conductivity": 15}, "ground_state": {"method": "r²SCAN", "program": "dft", "energy_above_hull_meV_per_atom": 0, "magnetic_order": "antiferromagnetic"}, "notes_on_the_results": {"notes": ["The conductivity would be 9% higher without four-phonon scattering, and unchanged in the relaxation-time approximation.", "Our own correction for the longest sound waves, which phono3py's mesh samples poorly, gives 10% of the conductivity.", "The grains' walls are taken to scatter every phonon. The conductivity in grains includes 0.46 W/(m K) of tunnelling, which was calculated again with the walls' scattering added to the modes' widths. The values by axis within one grain include tunnelling.", "Tunnelling isn't calculated again for the mean values without four-phonon scattering and with one isotope of each element, but is held at 0.46 W/(m K).", "By the fitted force constants, the lowest optical mode at Γ is 70 cm⁻¹, moving the atoms mostly perpendicular to c, with 100% of its kinetic energy on Gd; and the lowest mode of the waves that double the cell, at X, is 58 cm⁻¹, moving the atoms mostly along c, with 39% of its kinetic energy on Gd, 39% on Ba and 15% on Pt. A mode can be low because its atoms are heavy, so these shares needn't show which atom is held most loosely.", "A separate calculation of its harmonic spectrum, by frozen waves, found no imaginary mode at its own wavevectors."]}, "run_times": {"this_property": ["Drawing of randomly displaced supercells: 1 s on 4 vCPUs (AMD EPYC).", "r²SCAN single point, 70 runs (spin-polarised): from 17 s (54 atoms, 4 k-points) to 75 s (90 atoms, 2×2×2 k-mesh) on 16 vCPUs (AMD EPYC), summing to 47 min.", "PBEsol single point, 2 runs (18 atoms, spin-polarised): 17 s (36 k-points) and 29 s (144 k-points) on 4 vCPUs (AMD EPYC).", "PBEsol relaxation (18 atoms, 36 k-points, spin-polarised, 6 steps): 28 s on 4 vCPUs (AMD EPYC).", "PBEsol single point with band energies, 2 runs (18 atoms, 144 k-points, spin-polarised): 18 s (bands at 36 k-points) and 24 s (bands at 65 k-points) on 16 vCPUs (AMD EPYC).", "PBEsol DFPT permittivity and Born charges with their ground state (18 atoms, 54 k-points, further k-points of its own for the field's response, spin-polarised): 80 s on 16 vCPUs (AMD EPYC).", "phono3py and FourPhonon, phonon Boltzmann transport with three-phonon scattering and randomly sampled four-phonon processes, after a fit of force constants to given forces (18 atoms, 441 three-phonon q-points): 2.8 min on 16 vCPUs (Intel Xeon).", "Together these used 14 vCPU-hours."]}}